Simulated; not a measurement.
{"film": "amorphous Ga–Zn oxide (Ga:Zn = 1:5)", "defect": "one H in an oxygen vacancy", "method": "Plane-wave PAW DFT in VASP 6.6.1, with the potentials In_d, Ga_d_GW, Zn, O and H, at 450 eV, in a periodic amorphous cell of about 72 metal atoms, made self-consistent at the one k-point (¼, ¼, ¼). Each run begins with a rough one in PBEsol, which in a charged cell gives a BRMIX warning, as it starts from neutral atoms. Every run is a single point at a structure that r²SCAN relaxed in our DFT code, in a cell that a learned potential had quenched. A defect's structure is a minimum from a search about one site. It needn't be the lowest there, nor its charge the stable one. The cell has one defect for about 100 O, and a uniform background cancels any charge. Its O are matched to the perfect film's by the least movement, which also names any vacant site, and a distance from the defect is from the nearest of that site and its H. r²SCAN and LAK are meta-GGAs, and HSE06 is a screened hybrid. A shift is a core electron's binding energy, as XPS sees it, less its element's mean in the perfect cell. An initial-state shift has no hole, and is that of the depth of r²SCAN's 1s level, for the metals too. A shift with the hole comes from the cost in total energy of taking an electron from one atom's O 1s, In 3d, Ga 2p or Zn 2p shell and out of the cell, while the valence electrons relax, without spin, and the atoms and the other core electrons are held. That cost less the 1s level's depth is set against its mean over eight O, or two atoms of that metal, drawn at random from the perfect cell, and the difference is added to the initial-state shift. A defect's cell is aligned with the perfect one on the levels of the half of the atoms that lie furthest from the defect. The atoms described are any hydroxyl's O, the nearest metal to any H on metal and, where electrons are trapped, the nearby metal or pair of metals whose spheres gain most s electrons in r²SCAN. Beside an H, those must also match the metals that hold the electrons in our DFT code. If that leaves no O or no metal, the most changed one is added, which is that within 4 Å whose 1s level the defect moves most, up or down. In, Ga and Zn count as bonded to O within 2.65, 2.35 and 2.5 Å, and to H within 2.45, 2.2 and 2.25, and H to O within 1.3.", "film's_making": "The film is modelled by 7 cubic, periodic and stoichiometric cells of 150 atoms, with no surface and no hydrogen of their own. A learned potential cooled each from a melt, at 30 K/ps from 1,900 to 700 K, at no pressure. Most compositions were cooled more slowly, but those like this one then tend to crystallise. 1 more of this film's cells was dropped for beginning to crystallise. r²SCAN relaxed the cells to zero pressure, though a cube keeps a shear stress of about 1 GPa, and aged them: it put a vacancy (neutral, and +2) or a proton at each O, or a hydride beside each metal atom, relaxed, undid that and relaxed again, and kept any form that was over 0.04 eV lower with no O–O or metal–metal bond. A wider search can still find lower ones. A sputtered or ALD film isn't made so, and its structure may differ.", "known_errors": "An initial-state shift can have the wrong sign beside a defect: in our first 450 or so defects, r²SCAN's hole added 0.4 to 1.0 eV at a hydroxyl, and took 0.3 to 1.0 eV from a metal with trapped electrons, 0.2 ± 0.1 from a hydride's metal and 0.1 ± 0.2 from an O beside a vacancy. Beside a charged defect that was alone, with no free carriers, the shifts would be roughly 0.2 eV higher for each positive charge and lower for each negative one, which can be 100% of them, and that isn't added. The few drawn atoms leave the zero of the shifts with a hole unsure by about 0.04 eV, or 8% of a shift of 0.5 eV. In five defects' cells, a cutoff of 600 eV or four k-points moved r²SCAN's shifts by at most 0.01 eV, or 2% of their mean size. Between gases, such shifts were within about 5% of those of PySCF with all electrons, though each metal had only two or three gases. No larger cell was tried, and no second code has repeated a film.", "lab_check": "Against hydroxyls' measured O 1s shifts in eight crystalline hydroxides and oxyhydroxides, r²SCAN's were 14% (0.16 eV) off on average, mostly too small, which passes our bar of 25%. LAK's and HSE06's were 12% off. In amorphous InGaZnO₄, ZnGa₂O₄ and ZnAl₂O₄, seven separations of O 1s from a metal's line, less the same in that metal's own oxide, were 92% (0.23 eV) off in r²SCAN, which misses that bar, though the sources themselves scatter by 0.1 to 0.3 eV. The shifts of metal–metal bonds in GaSe and InSe had the right sign and were 33% too small, but are too few for a test. No shift at a vacancy or a hydride was checked.", "series": "XPS shifts: single H atoms in oxygen vacancies in amorphous Ga–Zn oxide (Ga:Zn = 1:5)", "cell": {"name": "cell 4, site 130", "atoms_with_no_defect": "Ga12 Zn60 O78", "side_Å": 12.46, "film's_density_g/cm³": 5.27}, "charge": "−1", "hydrogen_is": "H on metal", "metals_about_the_vacant_site_in_the_perfect_film": "GaZn3", "atoms_within_4_Å_of_the_defect_or_described_below,_by_their_numbers_in_this_cell,_xyz_in_Å": "the vacant site: -0.40 -2.42 0.48; H 149: 0.00 0.00 0.00; Ga 6: -1.34 -3.58 1.05; Zn 18: -0.27 -2.65 -1.11; Zn 70: -1.05 -0.91 0.93; Ga 8: 1.44 -0.33 -1.01; O 81: 0.16 -4.18 2.03; Zn 52: 1.85 -3.33 0.90; O 100: 0.13 -1.17 -2.26; O 109: 2.50 0.43 0.34; O 106: 1.88 -2.23 -0.67; O 134: -2.96 -0.47 0.46; O 82: -0.90 -0.59 2.87; O 131: -0.63 -4.31 -1.94; Zn 16: 2.06 2.21 0.87; O 114: -2.65 -3.45 2.44; O 73: -0.99 3.01 0.73; O 118: 2.14 0.72 -2.42; O 119: -2.28 -5.15 0.55; O 74: 2.34 -2.81 2.67; Zn 41: 0.01 1.06 3.45; O 87: 1.81 -5.25 0.07; Ga 0: -3.44 0.41 -1.09; O 115: -2.49 0.89 -2.55; O 128: 1.34 2.22 2.71; Ga 9: -0.14 3.68 -0.75; O 126: -0.06 2.91 -2.41; Zn 17: -3.99 -2.28 1.68; Ga 11: 1.14 -3.92 3.65; Zn 56: 0.66 -5.66 -1.54", "about_this_form": ["Its H is bonded as at charge +1, and metals nearby trap the two further electrons. Except in Ga-rich films with no In, such forms nearly always lie over their site's form at +1 in HSE06, even with the Fermi level at the conduction edge."], "atoms": [{"line": "O 1s of atom 109", "is": "the most changed O within 4 Å", "neighbours_(and_how_many_O_each_metal_has)": "Ga at 1.87 Å (4 O), Zn at 1.91 Å (4 O), Zn at 2.02 Å (5 O)", "from_the_defect_Å": 2.56, "in_the_perfect_film": "Ga at 1.82 Å (4 O), Zn at 1.96 Å (4 O), Zn at 1.97 Å (4 O)", "moved_from_there_Å": 1.68, "initial-state_shift_in_r²SCAN_eV": -1.12, "of_which_the_change_from_the_perfect_film_eV": -0.96, "shift_with_the_hole_eV": {"r²SCAN": -1.16, "LAK": -1.17, "HSE06": -1.21}}, {"line": "Zn 2p of atom 70", "is": "the nearest metal to an H on metal", "neighbours": "O at 1.97 and 2.02 Å; H at 1.67 Å; nearest metal Ga at 2.70 Å", "from_the_defect_Å": 1.67, "in_the_perfect_film": "O at 1.96, 1.97, 2.00 and 2.06 Å; nearest metal Zn at 3.11 Å", "moved_from_there_Å": 0.54, "initial-state_shift_in_r²SCAN_eV": 1.07, "of_which_the_change_from_the_perfect_film_eV": 1.3, "shift_with_the_hole_eV": {"r²SCAN": 0.45, "LAK": 0.4, "HSE06": 0.44}}, {"line": "Ga 2p of atom 6", "is": "a metal with a share of the trapped electrons", "neighbours": "O at 1.89, 1.90 and 1.91 Å; nearest metal Zn at 2.59 Å", "from_the_defect_Å": 1.6, "in_the_perfect_film": "O at 1.83, 1.84, 1.85 and 1.86 Å; nearest metal Zn at 2.84 Å", "moved_from_there_Å": 0.37, "s_electrons_gained_in_r²SCAN": 0.09, "initial-state_shift_in_r²SCAN_eV": 0.32, "of_which_the_change_from_the_perfect_film_eV": 0.08, "shift_with_the_hole_eV": {"r²SCAN": -0.14, "LAK": -0.13, "HSE06": -0.16}}], "other_atoms_within_4_Å": {"columns": "the atom (and its neighbours), its distance from the defect in Å, its initial-state shift in r²SCAN, and the change in that from the perfect film, in eV", "rows": ["Zn 18 (3 O, was 4 O) 1.61 0.74 0.34", "Ga 8 (4 O and 1 H, was 4 O) 1.79 -0.03 0.03", "O 81 (Ga2Zn2, was Ga2Zn) 2.41 0.01 0.10", "Zn 52 (4 O) 2.47 0.33 0.07", "O 100 (Ga2Zn) 2.55 -0.48 -0.61", "O 106 (GaZn3) 2.57 0.20 0.02", "O 134 (GaZn3, was GaZn2) 3.03 0.43 0.36", "O 82 (Zn4) 3.05 0.11 0.17", "O 131 (Zn3) 3.07 -0.46 -0.27", "Zn 16 (4 O) 3.14 -0.54 -0.46", "O 114 (GaZn3) 3.15 0.14 -0.16", "O 73 (GaZn2) 3.26 0.01 0.08", "O 118 (Ga2Zn) 3.31 -0.39 -0.40", "O 119 (Ga2Zn) 3.32 -0.05 -0.15", "O 74 (GaZn2) 3.53 -0.43 -0.35", "Zn 41 (4 O) 3.61 -0.21 0.15", "O 87 (Zn4) 3.61 0.19 -0.20", "Ga 0 (4 O) 3.63 0.11 0.26", "O 115 (GaZn2) 3.68 -0.36 0.16", "O 128 (Zn4) 3.75 -0.48 0.01", "Ga 9 (4 O) 3.76 -0.18 0.02", "O 126 (GaZn2) 3.78 -0.22 -0.04", "Zn 17 (4 O, was 3 O) 3.78 0.38 -0.26", "Ga 11 (5 O, was 4 O) 3.83 0.15 0.05", "Zn 56 (4 O) 3.96 -0.19 -0.10"]}, "initial-state_shifts_in_r²SCAN_of_the_cell's_77_O": {"mean_change_from_the_perfect_film_of_the_16_within_4_Å_eV": -0.14, "greatest_eV": {"here": 0.65, "at_the_same_sites_in_the_perfect_film": 0.91}, "number_over_+0.8_eV": {"here": 0, "at_the_same_sites_in_the_perfect_film": 1}}, "rough_addition_to_the_shifts_beside_the_defect_if_it_were_alone,_with_no_background_or_free_carriers,_as_a_point_charge_in_the_film's_calculated_static_permittivity_eV": -0.24, "mean_seconds_for_one_hole_on_16_vCPUs,_with_the_last_two_starting_from_r²SCAN's_orbitals": {"the start in PBEsol": 194, "r²SCAN": 237, "LAK": 297, "HSE06": 1924}, "run_times": ["r²SCAN ground state, with core levels and field gradients, in VASP, 2 runs (150 atoms): 277 to 489 s each on 16 vCPUs (AMD EPYC).", "single points with a core hole in r²SCAN, then LAK, then HSE06, in VASP, 3 runs (150 atoms): 2,396 to 3,023 s each on 16 vCPUs (AMD EPYC, Intel Xeon).", "LAK ground state, with core levels and field gradients, in VASP (150 atoms): 477 s on 16 vCPUs (AMD EPYC).", "HSE06 ground state, with core levels and field gradients, in VASP (150 atoms): 2,395 s on 16 vCPUs (AMD EPYC)."]}